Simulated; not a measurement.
{"formula": "Li2MgPt2O6", "space_group": "C2/m", "property": "electric field gradients and quadrupole couplings", "method": {"name": "r²SCAN", "program": "dft", "known_error": "In our tests on 74 crystals, 83 quadrupole couplings of various elements lay typically 10% from the measured ones, and within 25% four times in five, though small ones can be far off."}, "notes": ["The gradients are for atoms at rest. Vzz is the tensor's principal value of largest size. A coupling is the size of eQVzz/h, for the isotope's tabulated quadrupole moment Q (Stone, IAEA, INDC(NDS)-0833, 2021). A site's number counts its element's sites in the structure's order.", "Spin–orbit coupling is left out, which can move the gradients at and beside Pt. In our tests it moved some heavy elements' by next to nothing, and Bi's in Bi₂Se₃ by over half.", "The remaining notes are on the crystal's structure and ground state.", "In our tests on compounds of Rh, Ir, Pd, Pt or Au with oxygen or a halogen, the gap in r²SCAN was typically 30 to 50% narrower than HSE06's, which may itself be too wide."], "values": {"sites": {"Li": {"Vzz_1e21_V_per_m2": 0.114, "asymmetry": 0.61, "isotope": "7Li", "quadrupole_coupling_size_MHz": 0.11, "highest_NQR_line_MHz": 0.059}, "Mg": {"Vzz_1e21_V_per_m2": -1.74, "asymmetry": 0.67, "Vzz_axis": "towards a neighbouring O", "isotope": "25Mg", "quadrupole_coupling_size_MHz": 8.38, "highest_NQR_line_MHz": 2.34}, "Pt": {"Vzz_1e21_V_per_m2": null}, "O1": {"Vzz_1e21_V_per_m2": -13.2, "asymmetry": 0.31, "isotope": "17O", "quadrupole_coupling_size_MHz": 8.17, "highest_NQR_line_MHz": 2.41}, "O2": {"Vzz_1e21_V_per_m2": -12.3, "asymmetry": 0.5, "isotope": "17O", "quadrupole_coupling_size_MHz": 7.6, "highest_NQR_line_MHz": 2.18}}}, "structure": {"cell": {"a": 5.235, "b": 9.162, "c": 5.158, "beta": 110.84}, "sites": [["Li", "4g", 0, 0.1713, 0], ["Mg", "2c", 0, 0, 0.5], ["Pt", "4h", 0, 0.3356, 0.5], ["O", "4i", 0.2526, 0, 0.2824], ["O", "8j", 0.2454, 0.1755, 0.7208]], "relaxed_in": "r²SCAN", "starting_structure": "a calculated one from the Alexandria database"}, "ground_state": {"method": "r²SCAN", "program": "dft", "energy_above_hull_meV_per_atom": 38, "magnetic_order": "none"}, "notes_on_the_results": {"notes": ["In 10²¹ V/m², Vzz comes out as +5.86 (asymmetry 0.29) at Pt. That isn't given as a value, since it's what is left of large parts that cancel, on which our codes have disagreed."]}, "run_times": {"this_property": ["r²SCAN single point with electric field gradients (11 atoms, 7×7×7 k-mesh): 16 s on 4 vCPUs (Intel Xeon)."]}}